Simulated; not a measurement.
{"formula": "Zr5Ge4", "space_group": "Pnma", "property": "electric field gradients and quadrupole couplings", "method": {"name": "r²SCAN", "program": "dft", "known_error": "In our tests on 74 crystals, 83 quadrupole couplings of various elements lay typically 10% from the measured ones, and within 25% four times in five, though small ones can be far off."}, "notes": ["The gradients are for atoms at rest. Vzz is the tensor's principal value of largest size. A coupling is the size of eQVzz/h, for the isotope's tabulated quadrupole moment Q (Stone, IAEA, INDC(NDS)-0833, 2021). A site's number counts its element's sites in the structure's order."], "caution": "Some of these results are doubtful; see the notes after them.", "structure": {"cell": {"a": 7.091, "b": 13.631, "c": 7.211}, "sites": [["Zr", "4c", 0.1803, 0.25, 0.0029], ["Zr", "8d", 0.0107, 0.0967, 0.3226], ["Zr", "8d", 0.146, 0.623, 0.1671], ["Ge", "4c", 0.0537, 0.25, 0.614], ["Ge", "4c", 0.3153, 0.25, 0.358], ["Ge", "8d", 0.1971, 0.0405, 0.9647]], "relaxed_in": "r²SCAN", "starting_structure": "a guess, made by putting other elements into another crystal's structure, and relaxing or resizing it with learned potentials"}, "values": {"sites": {"Zr1": {"Vzz_1e21_V_per_m2": 1.99, "asymmetry": 0.83, "isotope": "91Zr", "quadrupole_coupling_size_MHz": 8.46, "highest_NQR_line_MHz": 2.3}, "Zr2": {"Vzz_1e21_V_per_m2": 3.84, "asymmetry": 0.4, "isotope": "91Zr", "quadrupole_coupling_size_MHz": 16.3, "highest_NQR_line_MHz": 4.76}, "Zr3": {"Vzz_1e21_V_per_m2": -3.16, "asymmetry": 0.85, "isotope": "91Zr", "quadrupole_coupling_size_MHz": 13.5, "highest_NQR_line_MHz": 3.65}, "Ge1": {"Vzz_1e21_V_per_m2": 7.31, "asymmetry": 0.06, "Vzz_axis": "at 21° to its shortest bond (to Ge)", "isotope": "73Ge", "quadrupole_coupling_size_MHz": 34.6, "highest_NQR_line_MHz": 5.77}, "Ge2": {"Vzz_1e21_V_per_m2": 9.0, "asymmetry": 0.72, "Vzz_axis": "towards a neighbouring Ge", "isotope": "73Ge", "quadrupole_coupling_size_MHz": 42.6, "highest_NQR_line_MHz": 6.8}, "Ge3": {"Vzz_1e21_V_per_m2": -8.28, "asymmetry": 0.48, "Vzz_axis": "at 40° to its shortest bond (to Zr)", "isotope": "73Ge", "quadrupole_coupling_size_MHz": 39.2, "highest_NQR_line_MHz": 6.41}}}, "ground_state": {"method": "r²SCAN", "program": "dft", "energy_above_hull_meV_per_atom": 0, "magnetic_order": "none"}, "notes_on_the_results": {"notes": ["By Löwdin's projections, Ge1's p orbital along the axis of Vzz holds 0.94 electrons, and the two across it 1.10 each on average; Ge2's p orbital along the axis of Vzz holds 0.91 electrons, and the two across it 1.10 each on average; Ge3's p orbital along the axis of Vzz holds 1.11 electrons, and the two across it 1.03 each on average. These counts move charge from anions to cations, so they compare only between sites with like neighbours, and to about 0.03 electron. In our tests an imbalance of under 0.2 electron followed the gradient poorly.", "At Zr1, Zr2 and Zr3, a coarser mesh of k-points may change the gradient by up to a quarter, or by 0.04 × 10²¹ V/m² where it is small.", "Where the asymmetry is near 1, Vzz's sign and axis say little."]}, "run_times": {"this_property": ["r²SCAN single point with electric field gradients, 2 runs (36 atoms): 36 s (144 k-points) and 46 s (72 k-points) on 16 vCPUs.", "r²SCAN single point (36 atoms, 144 k-points): 55 s on 16 vCPUs (AMD EPYC).", "Together these used 37 vCPU-minutes."]}}